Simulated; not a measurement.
{"formula": "Pd2BiTe", "space_group": "Pbcm", "property": "optical response and colour of a metal", "method": {"name": "r²SCAN", "program": "dft", "known_error": "In our tests on 21 metals, its reflectance near 633 nm missed the measured one by 4 percentage points in the median, but by 19 to 28 in copper, TiN and AuAl₂, and in an earlier test by 38 in VN."}, "notes": ["The spectrum is that of independent particles, without local fields or spin–orbit coupling. The free electrons' damping isn't calculated, but taken as 0.1 eV. The transitions between bands are smeared by 0.1 eV, and their lifetimes, which would smooth peaks and dips, are left out.", "A reflectance is a flat surface's at normal incidence, and the colour is that of its mirror reflection in daylight. They and ε are means over polarisations. The film is free-standing and has that mean ε, and the sunlight is AM1.5G. The sphere is far smaller than the wavelength, and a value for a range is a mean over photon energy.", "The lowest plasmon is taken as the first energy at which ε₁ rises through zero with an ε₂ under 2, or under 5 if that zero is sharp. The strongest peak of energy loss can lie far higher. Over 8 eV ε₁ often grazes zero, so the plasmon can be many eV wide, and another zero could have counted. Its energy hasn't been tested against measurement."], "structure": {"cell": {"a": 8.463, "b": 7.329, "c": 5.72}, "sites": [["Pd", "4c", 0.1164, 0.25, 0], ["Pd", "4c", 0.6369, 0.25, 0], ["Bi", "4d", 0.3794, 0.0916, 0.25], ["Te", "4d", 0.129, 0.5709, 0.25]], "relaxed_in": "r²SCAN", "starting_structure": "a calculated one from the Alexandria database"}, "values": {"unscreened_plasma_energy_of_free_electrons_eV": 4.19, "least_unscreened_plasma_energy_over_polarisations_eV": 3.85, "polarisation_of_plasmon_and_onset": "along c", "lowest_plasmon_eV": 10.73, "interband_onset_eV": null, "reflectance_percent": {"450 nm": 56, "550 nm": 66, "633 nm": 72, "650 nm": 73}, "permittivity_at_633_nm": {"ε1": -14, "ε2": 14}, "interband_ε2": {"0.5 eV": 127, "0.75 eV": 85, "1 eV": 57, "1.25 eV": 37, "1.5 eV": 25, "2 eV": 13, "3 eV": 8.2, "5 eV": 6.0}, "plasmonic_quality_−ε1/ε2_at_633_nm": 0.99, "colour_CIELAB": {"L*": 85, "a*": 0, "b*": 8, "C*": 8}, "sunlight_absorbed_by_an_opaque_piece_percent": 28, "daylight_through_a_10_nm_film_percent": 30, "width_of_hyperbolic_range_eV": 0.0, "absorption_of_a_small_sphere_in_water_um2_per_um3": {"400 to 700 nm": 23, "700 to 1350 nm": 3.0}, "mean_interband_ε2_from_800_to_2500_nm": 62}, "ground_state": {"method": "r²SCAN", "program": "dft", "energy_above_hull_meV_per_atom": 9, "magnetic_order": "none"}, "notes_on_the_results": {"notes": ["The free electrons' plasma energy is 4.19 eV (3.9 along a, 4.3 along b and 4.4 along c). The plasmon is given for light polarised along c, where the crystal conducts best. That polarisation's ε₁ first rises through zero at 7.32 eV, but with an ε₂ of 3.8 that is too damped to count as a plasmon. With such a loss a zero counts only if its width is under a fifth of its energy, and this one's width is more than that energy. The lowest zero that is sharp, or has little loss, is the plasmon at 10.73 eV.", "For light polarised along c, the ε₂ of the transitions between bands is already over 1 at 0.3 eV, the lowest energy that is looked at, so no onset is given. A clear window, in which it stays under 1 just above the plasmon, is looked for only where the plasmon lies under 5 eV.", "At 633 nm, depending on the polarisation, it reflects 72% along a, 70% along b and 74% along c, a contrast of 4 points.", "The absorption of a small sphere of it in water has no strong, clear peak between 0.5 and 5 eV, but rises to 72 μm² per μm³ by 5 eV. The sphere's plasmon needs ε₁ near −3.5 and a small ε₂.", "From 7.63 eV to 8 eV, the highest that is looked at, ε₁ is negative for one polarisation and positive for another, and that is the widest of several such stretches. But to count as hyperbolic it has to be larger in size than ε₂ in both, and no such range is 0.05 eV wide. Within that stretch it comes nearest at 7.88 eV, where ε is 0.31 + 3.7i along a, 0.10 + 4.0i along b and −0.41 + 4.2i along c.", "The remaining notes are on the crystal's structure and ground state.", "The crystal lies 9 meV per atom above another structure of this formula, one built by analogy with a form of Pd₂SbTe, in space group P-6m2."]}, "run_times": {"this_property": ["r²SCAN single point with independent-particle optics (16 atoms, 180 k-points, 90-point k-mesh for the optics, 276 bands, k·p interpolation between the k-points): 96 s on 16 vCPUs (Intel Xeon)."]}}